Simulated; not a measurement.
{"series": "The ions of HfH2X2, in the gas", "what_changes": "the ligand X", "about": "These values are gathered from the members' own records, and the series may have further members that aren't given here. A pair of members is compared in the methods that have both. The methods disagree on it if two put it in opposite orders, each by more than any stated margin, and it's otherwise too close to tell if one is within that margin. Signs are counted likewise. A percentage is null where the mean size is within the margin. Agreement between methods doesn't show that they're right.", "quantities": [{"quantity": "the vertical ionisation energy, in eV", "methods_and_checks": ["Single points in PySCF, in a triple-zeta basis with diffuse functions (quadruple zeta for CCSD(T)), on ωB97X-D3(BJ) structures, with a shared spin–orbit shift and, unless the value is vertical, zero-point energy. A member may never have been made. The check that follows covers only the members that are marked as within it. On 24 measured vertical ionisation energies of transition metals' compounds (d⁰ and d¹⁰ halides and oxides, metallocenes and two carbonyls), ωB97M-V is off by a mean of 0.22 eV (2.3%), which passes the limit of 5% that was set beforehand, as do its trends."], "members": [{"member": "HfCp2H2 (X = Cp)", "note": "In B2GP-PLYP-D3(BJ), HfCp2H2⁺ at the neutral's structure slid away from the electronic state that it started in.", "ωB97M-V": 8.96, "PBE0-D3(BJ)": 8.65, "r²SCAN-D4": 8.52, "B2GP-PLYP-D3(BJ)": 9.02}, {"member": "HfH2F2 (X = F)", "ωB97M-V": 11.42, "PBE0-D3(BJ)": 11.16, "r²SCAN-D4": 11.03, "B2GP-PLYP-D3(BJ)": 11.3, "CCSD(T)": 11.41}, {"member": "HfH2Cl2 (X = Cl)", "ωB97M-V": 11.29, "PBE0-D3(BJ)": 10.96, "r²SCAN-D4": 10.79, "B2GP-PLYP-D3(BJ)": 11.14, "CCSD(T)": 11.26}], "agreement": {"margin": 0.05, "all methods": {"on_each_member's_sign": {"agree": 3, "disagree": 0}, "on_each_pair's_order": {"agree": 3, "disagree": 0}}, "PBE0-D3(BJ) against ωB97M-V": {"on_each_member's_sign": {"agree": 3, "disagree": 0}, "on_each_pair's_order": {"agree": 3, "disagree": 0}, "mean_difference": -0.3, "mean_absolute_difference_as_percent_of_the_mean_size": 2.8, "mean_absolute_difference_in_changes_between_members_as_percent_of_their_mean_size": 2.8}, "r²SCAN-D4 against ωB97M-V": {"on_each_member's_sign": {"agree": 3, "disagree": 0}, "on_each_pair's_order": {"agree": 3, "disagree": 0}, "mean_difference": -0.443, "mean_absolute_difference_as_percent_of_the_mean_size": 4.2, "mean_absolute_difference_in_changes_between_members_as_percent_of_their_mean_size": 4.5}, "B2GP-PLYP-D3(BJ) against ωB97M-V": {"on_each_member's_sign": {"agree": 3, "disagree": 0}, "on_each_pair's_order": {"agree": 3, "disagree": 0}, "mean_difference": -0.07, "mean_absolute_difference_as_percent_of_the_mean_size": 1.0, "mean_absolute_difference_in_changes_between_members_as_percent_of_their_mean_size": 8.5}, "CCSD(T) against ωB97M-V": {"on_each_member's_sign": {"agree": 2, "disagree": 0}, "on_each_pair's_order": {"agree": 1, "disagree": 0}, "mean_difference": -0.02, "mean_absolute_difference_as_percent_of_the_mean_size": 0.2, "mean_absolute_difference_in_changes_between_members_as_percent_of_their_mean_size": 15.4}}}, {"quantity": "the adiabatic ionisation energy, in eV", "methods_and_checks": ["Single points in PySCF, in a triple-zeta basis with diffuse functions (quadruple zeta for CCSD(T)), on ωB97X-D3(BJ) structures, with a shared spin–orbit shift and, unless the value is vertical, zero-point energy. A member may never have been made. Each ion has the lowest form that any start reached. Other isomers weren't searched for, and may lie lower. The check that follows covers only the members that are marked as within it. On 23 measured adiabatic ionisation energies of transition metals' compounds (small oxides, carbonyls, Cp compounds and three monofluorides), ωB97M-V is off by a mean of 0.22 eV (2.9%), which passes the limit of 5% that was set beforehand, as do its trends."], "members": [{"member": "HfCp2H2 (X = Cp)", "note": "HfCp2H2⁺ has 1 new H–H contact at a bonding distance (0.82 Å). So this value isn't comparable with an intact ion's.", "ωB97M-V": 6.88, "PBE0-D3(BJ)": 6.72, "r²SCAN-D4": 6.79, "B2GP-PLYP-D3(BJ)": 6.84}, {"member": "HfH2F2 (X = F)", "note": "HfH2F2⁺ has 1 new H–H contact at a bonding distance (0.76 Å). So this value isn't comparable with an intact ion's.", "ωB97M-V": 9.42, "PBE0-D3(BJ)": 9.27, "r²SCAN-D4": 9.2, "B2GP-PLYP-D3(BJ)": 9.27, "CCSD(T)": 9.33}, {"member": "HfH2Cl2 (X = Cl)", "note": "HfH2Cl2⁺ has 1 new H–H contact at a bonding distance (0.77 Å). So this value isn't comparable with an intact ion's.", "ωB97M-V": 9.21, "PBE0-D3(BJ)": 9.03, "r²SCAN-D4": 8.99, "B2GP-PLYP-D3(BJ)": 9.04, "CCSD(T)": 9.14}], "agreement": {"margin": 0.05, "all methods": {"on_each_member's_sign": {"agree": 3, "disagree": 0}, "on_each_pair's_order": {"agree": 3, "disagree": 0}}, "PBE0-D3(BJ) against ωB97M-V": {"on_each_member's_sign": {"agree": 3, "disagree": 0}, "on_each_pair's_order": {"agree": 3, "disagree": 0}, "mean_difference": -0.163, "mean_absolute_difference_as_percent_of_the_mean_size": 1.9, "mean_absolute_difference_in_changes_between_members_as_percent_of_their_mean_size": 1.2}, "r²SCAN-D4 against ωB97M-V": {"on_each_member's_sign": {"agree": 3, "disagree": 0}, "on_each_pair's_order": {"agree": 3, "disagree": 0}, "mean_difference": -0.177, "mean_absolute_difference_as_percent_of_the_mean_size": 2.1, "mean_absolute_difference_in_changes_between_members_as_percent_of_their_mean_size": 5.1}, "B2GP-PLYP-D3(BJ) against ωB97M-V": {"on_each_member's_sign": {"agree": 3, "disagree": 0}, "on_each_pair's_order": {"agree": 3, "disagree": 0}, "mean_difference": -0.12, "mean_absolute_difference_as_percent_of_the_mean_size": 1.4, "mean_absolute_difference_in_changes_between_members_as_percent_of_their_mean_size": 5.1}, "CCSD(T) against ωB97M-V": {"on_each_member's_sign": {"agree": 2, "disagree": 0}, "on_each_pair's_order": {"agree": 1, "disagree": 0}, "mean_difference": -0.08, "mean_absolute_difference_as_percent_of_the_mean_size": 0.9, "mean_absolute_difference_in_changes_between_members_as_percent_of_their_mean_size": 9.5}}}, {"quantity": "the adiabatic electron affinity, in eV", "methods_and_checks": ["Single points in PySCF, in a triple-zeta basis with diffuse functions (quadruple zeta for CCSD(T)), on ωB97X-D3(BJ) structures, with a shared spin–orbit shift and, unless the value is vertical, zero-point energy. A member may never have been made. Each ion has the lowest form that any start reached. Other isomers weren't searched for, and may lie lower. The check that follows covers only the members that are marked as within it. On 36 measured adiabatic electron affinities of transition metals' compounds (mostly oxides and carbonyls, with only two halides), ωB97M-V is off by a mean of 0.20 eV (9.8%), which passes the limit of 12% that was set beforehand, as do its trends."], "members": [{"member": "HfCp2H2 (X = Cp)", "ωB97M-V": 0.2, "PBE0-D3(BJ)": 0.29, "r²SCAN-D4": 0.36, "B2GP-PLYP-D3(BJ)": 0.2}, {"member": "HfH2F2 (X = F)", "ωB97M-V": 0.31, "PBE0-D3(BJ)": 0.36, "r²SCAN-D4": 0.4, "B2GP-PLYP-D3(BJ)": 0.27, "CCSD(T)": 0.33}, {"member": "HfH2Cl2 (X = Cl)", "ωB97M-V": 0.89, "PBE0-D3(BJ)": 0.89, "r²SCAN-D4": 0.93, "B2GP-PLYP-D3(BJ)": 0.8, "CCSD(T)": 0.86}], "agreement": {"margin": 0.05, "all methods": {"on_each_member's_sign": {"agree": 3, "disagree": 0}, "on_each_pair's_order": {"agree": 2, "disagree": 0, "too_close_to_tell": 1}}, "PBE0-D3(BJ) against ωB97M-V": {"on_each_member's_sign": {"agree": 3, "disagree": 0}, "on_each_pair's_order": {"agree": 3, "disagree": 0}, "mean_difference": 0.0467, "mean_absolute_difference_as_percent_of_the_mean_size": 10.0, "mean_absolute_difference_in_changes_between_members_as_percent_of_their_mean_size": 13.0}, "r²SCAN-D4 against ωB97M-V": {"on_each_member's_sign": {"agree": 3, "disagree": 0}, "on_each_pair's_order": {"agree": 2, "disagree": 0, "too_close_to_tell": 1}, "mean_difference": 0.0967, "mean_absolute_difference_as_percent_of_the_mean_size": 20.7, "mean_absolute_difference_in_changes_between_members_as_percent_of_their_mean_size": 17.4}, "B2GP-PLYP-D3(BJ) against ωB97M-V": {"on_each_member's_sign": {"agree": 3, "disagree": 0}, "on_each_pair's_order": {"agree": 3, "disagree": 0}, "mean_difference": -0.0433, "mean_absolute_difference_as_percent_of_the_mean_size": 9.3, "mean_absolute_difference_in_changes_between_members_as_percent_of_their_mean_size": 13.0}, "CCSD(T) against ωB97M-V": {"on_each_member's_sign": {"agree": 2, "disagree": 0}, "on_each_pair's_order": {"agree": 1, "disagree": 0}, "mean_difference": -0.005, "mean_absolute_difference_as_percent_of_the_mean_size": 4.2, "mean_absolute_difference_in_changes_between_members_as_percent_of_their_mean_size": 8.6}}}, {"quantity": "the peak of the total cross section for ionisation by electrons, in Å²", "methods_and_checks": ["The binary-encounter-Bethe (BEB) model, on PySCF's Hartree–Fock orbitals with its threshold moved to DFT's ionisation energy, or on G₀W₀'s levels from ωB97X-D3(BJ). Both have core potentials beyond Ne. On 1 measured peak cross section of a transition metal's compound, BEB on Hartree–Fock's levels is off by 0.30 Å² (2.0%), but that is too few to judge."], "members": [{"member": "HfCp2H2 (X = Cp)", "BEB on Hartree–Fock's levels": 26.3, "BEB on G₀W₀'s levels": 29.8}, {"member": "HfH2F2 (X = F)", "BEB on Hartree–Fock's levels": 6.3, "BEB on G₀W₀'s levels": 7.23}, {"member": "HfH2Cl2 (X = Cl)", "BEB on Hartree–Fock's levels": 10.8, "BEB on G₀W₀'s levels": 11.9}], "agreement": {"BEB on G₀W₀'s levels against BEB on Hartree–Fock's levels": {"on_each_member's_sign": {"agree": 3, "disagree": 0}, "on_each_pair's_order": {"agree": 3, "disagree": 0}, "mean_difference": 1.84, "mean_absolute_difference_as_percent_of_the_mean_size": 12.7, "mean_absolute_difference_in_changes_between_members_as_percent_of_their_mean_size": 12.8}}}, {"quantity": "the mean static electronic polarisability, in Å³", "methods_and_checks": ["ωB97M-V without its VV10 term, in PySCF, with all electrons in x2c-TZVPPall and diffuse functions. The polarisability is the electronic part alone, from the dipole in small static fields. The check that follows covers only the members that are marked as within it. On 16 measured polarisabilities (of hydrides, halides, three metallocenes and OsO4), ωB97M-V is off by a mean of 0.31 Å³ (3.6%), which passes the limit of 6% that was set beforehand, as do its trends."], "members": [{"member": "HfCp2H2 (X = Cp)", "ωB97M-V": 21.1}, {"member": "HfH2F2 (X = F)", "ωB97M-V": 6.18}, {"member": "HfH2Cl2 (X = Cl)", "ωB97M-V": 10.5}]}]}